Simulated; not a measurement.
{"formula": "Mg2Ir5SiB2", "space_group": "P4/mbm", "property": "Seebeck coefficient against doping and temperature", "of": {"carriers": "holes"}, "method": {"name": "Boltzmann equation at a constant relaxation time, on HSE06's bands with spin–orbit coupling, as our own script fitted them to its levels and r²SCAN's", "program": "The DFT code and BoltzTraP2 26.3.1", "known_error": "In our tests on five undoped semimetals at 300 K, it had the wrong sign in two, and missed the measured coefficients by 8 to 79 μV/K, while it gave another, Fe₂VAl, a false gap of about 1 eV. In later tests with the DFT code on ScAs and WSi₂, whose bands overlap by over 1 eV, it had the right signs, and missed their small coefficients by up to 7 μV/K. Our only test on a doped crystal whose bands overlap by over 0.1 eV in r²SCAN was Cu₃SbSe₄, which is really a semiconductor, and there it missed measured coefficients by up to 370 μV/K. Our checks add no k-points between the lines that a note describes, so a value can occasionally be off by several times what they show, above all where many bands cross near an edge, as in a supercell."}, "notes": ["Each mass is that of one parabolic band with as many holes and the same conductivity or Seebeck coefficient. Those are of the holes alone, and count the undoped crystal's own among them. The Seebeck mass is null where no such band was found.", "The values without an axis are for grains of all orientations side by side.", "While one sign of carrier conducts, the coefficient depends on how the relaxation time changes with energy, and not on its length. The second set of values has scattering in proportion to the density of states, which in doped crystals missed measurements by more, nearly always falling short, and sometimes had the wrong sign. Among undoped semimetals it had the measured sign in CoSi, NbP, NbAs, TaAs and ScAs, but on r²SCAN's bands not in Fe₂VAl.", "The highest power factor is sought among the dopings of 10¹⁷ to 10²¹ per cm³ that give the coefficient the carriers' own sign, and leave the Fermi level within 0.5 eV of the overlap.", "Doping only moves the Fermi level in the static crystal's bands, which is crude at 10²¹ per cm³. Phonon drag and polarons are left out, and whether the crystal can be so doped or so heated isn't calculated."], "caution": "Some of these results are doubtful; see the notes after them.", "structure": {"cell": {"a": 9.336, "c": 2.893}, "sites": [["Mg", "4g", 0.1749, 0.6749, 0], ["Ir", "2c", 0, 0.5, 0.5], ["Ir", "8j", 0.0723, 0.2092, 0.5], ["Si", "2a", 0, 0, 0], ["B", "4g", 0.3741, 0.8741, 0]], "relaxed_in": "r²SCAN", "starting_structure": "a measured one from the Crystallography Open Database"}, "values": {"net_doping_per_cm3": [1e+18, 1e+19, 1e+20, 1e+21], "seebeck_coefficient_microvolt_per_K": {"300 K": [4, 4, 4, 2], "600 K": [7, 7, 7, 4], "900 K": [10, 10, 10, 5]}, "seebeck_coefficient_with_scattering_by_density_of_states_microvolt_per_K": {"300 K": [6, 6, 6, -1], "600 K": [11, 10, 9, -3], "900 K": [13, 13, 12, -5]}, "seebeck_coefficient_by_axis_microvolt_per_K": {"a": {"300 K": [1, 2, 2, 4], "600 K": [3, 3, 4, 5], "900 K": [5, 5, 5, 4]}, "c": {"300 K": [6, 6, 5, 1], "600 K": [11, 11, 10, 3], "900 K": [15, 15, 14, 7]}}, "conductivity_over_relaxation_time_1e18_per_ohm_m_s": {"300 K": [290, 290, 290, 300], "600 K": [290, 290, 290, 300], "900 K": [290, 290, 290, 300]}, "conductivity_over_relaxation_time_by_axis_1e18_per_ohm_m_s": {"a": {"300 K": [200, 200, 200, 210], "600 K": [200, 200, 200, 210], "900 K": [200, 200, 200, 200]}, "c": {"300 K": [470, 470, 480, 500], "600 K": [470, 470, 470, 490], "900 K": [460, 460, 460, 480]}}, "undoped_seebeck_coefficient_microvolt_per_K": {"300 K": 4, "600 K": 7, "900 K": 10}, "undoped_seebeck_coefficient_with_scattering_by_density_of_states_microvolt_per_K": {"300 K": 6, "600 K": 11, "900 K": 13}, "undoped_seebeck_coefficient_by_axis_microvolt_per_K": {"a": {"300 K": 1, "600 K": 3, "900 K": 5}, "c": {"300 K": 6, "600 K": 11, "900 K": 15}}, "undoped_conductivity_over_relaxation_time_1e18_per_ohm_m_s": {"300 K": 290, "600 K": 290, "900 K": 290}, "undoped_conductivity_over_relaxation_time_by_axis_1e18_per_ohm_m_s": {"a": {"300 K": 200, "600 K": 200, "900 K": 200}, "c": {"300 K": 470, "600 K": 470, "900 K": 460}}, "undoped_carriers_of_each_sign_per_cm3": {"300 K": 4.3e+21, "600 K": 4.3e+21, "900 K": 4.4e+21}, "fermi_level_below_the_valence_band_top_eV": {"300 K": [1.0, 1.0, 1.01, 1.12], "600 K": [1.0, 1.0, 1.01, 1.12], "900 K": [1.0, 1.0, 1.01, 1.11]}, "conductivity_mass_in_electron_masses": {"300 K": [0.57, 0.57, 0.57, 0.62], "600 K": [0.57, 0.57, 0.58, 0.63], "900 K": [0.58, 0.58, 0.59, 0.64]}, "seebeck_mass_in_electron_masses": {"300 K": [0.49, 0.48, null, null], "600 K": [0.49, 0.49, 0.48, 0.33], "900 K": [0.49, 0.49, 0.47, 0.31]}, "highest_power_factor_over_relaxation_time_1e10_W_per_m_K2_s": {"300 K": null, "600 K": null, "900 K": null}, "doping_at_that_power_factor_per_cm3": {"300 K": null, "600 K": null, "900 K": null}, "seebeck_coefficient_at_that_power_factor_microvolt_per_K": {"300 K": null, "600 K": null, "900 K": null}, "overlap_of_these_bands_eV": 2.59}, "ground_state": {"method": "r²SCAN", "program": "dft", "energy_above_hull_meV_per_atom": 0, "magnetic_order": "none"}, "notes_on_the_results": {"notes": ["The bands are r²SCAN's, corrected by a fit to HSE06's own levels at 63 k-points. Near the edges the fit misses a point that is left out of it by about 24 meV, on average.", "The bands have an overlap of 2.59 eV, against an overlap of 1.92 eV in r²SCAN with spin–orbit coupling. A narrow gap or an overlap can change much with the method, and these results with it.", "Within 0.3 eV of their top, the valence bands have maxima at Z (one valley), at R (2 valleys, 0.05 eV lower), at a point near k = (0.23, 0.23, 0.5) (4 valleys, 0.11 eV lower), at a point near k = (0, 0, 0.3) (2 valleys, 0.18 eV lower) and further off at other points. Here k is in the reciprocal axes of the conventional cell. Valleys with a barrier of under 15 meV between them count as one. Where two bands cross, the interpolation can make the crossing look like a valley.", "The sums count the calculated bands' states within 1.2 eV of the band edges, with BoltzTraP2's limit on the Fermi function's argument (fd._FD_XMAX) set to 60. For the second set, our script finds the mean squared velocity at each energy in bins of 0.005 meV, on up to eight randomly shifted k-meshes.", "BoltzTraP2 interpolated the bands from 1,539 k-points that symmetry leaves distinct, and misses further points in and around the overlap by about 4 meV. The crystal's lattice planes lie up to 9.3 Å apart, so each k-point near a band edge was put on a line of 12 across the zone, at right angles to those planes. As a check, the sums were repeated with lines of half as many, and on a coarser mesh of the interpolated bands, each time with other random shifts. That changes the given tables of Seebeck coefficients and conductivities by 2% or less, with a coefficient's size taken as at least 86 μV/K and at most 500. Any that it changes by over 5%, or doesn't give, is null, as is an axis's coefficient wherever its conductivity is. So is any mass or power factor that rests on one, or itself changes by over 10%, or whose best doping isn't settled.", "If the real crystal has a gap, even HSE06 may leave it too narrow or closed, since the structure was relaxed without one, which can move the bonds that set it.", "The undoped crystal's own electrons and holes change the coefficient by 10 μV/K or more up to 10²¹ per cm³ at 300 K, up to 10²¹ at 600 K and up to 10²¹ at 900 K, and the second set's often at heavier doping and lower temperature too. Those values hang on the overlap, and on giving electrons and holes the same relaxation time.", "The undoped values hang on the overlap, and the coefficient above all on the assumption that electrons and holes have the same relaxation time."]}, "run_times": {"this_property": ["r²SCAN+SOC single point with band energies, 15 runs (20 atoms, 224 k-points): from 27 s (bands at 9 k-points) to 74 s (bands at 64 k-points) on 16 vCPUs (AMD EPYC), summing to 12 min.", "Gaussian-process model of a hybrid's correction to the bands, 5 runs: 1 to 2 s each on 4 vCPUs (AMD EPYC), summing to 8 s.", "HSE06+SOC single point with band energies, 9 runs (20 atoms, 20 k-points, bands at 6 k-points, light settings): 51 to 70 s each on 32 vCPUs (AMD EPYC), summing to 9.2 min.", "r²SCAN+SOC single point with band energies, 14 runs (20 atoms, 224 k-points): from 95 s (bands at 64 k-points) to 3.1 min (bands at 65 k-points) on 16 vCPUs (Intel Xeon), summing to 31 min.", "BoltzTraP2, band interpolation and Boltzmann transport, 3 runs (20 atoms, 32 bands): from 83 s (1,167 irreducible k-points) to 2.2 min (1,539 irreducible k-points) on 4 vCPUs (AMD EPYC), summing to 5.1 min.", "BoltzTraP2, band interpolation and search for valleys (20 atoms, 32 bands, 643 irreducible k-points): 14 s on 4 vCPUs (AMD EPYC).", "Together these used 17 vCPU-hours."]}}